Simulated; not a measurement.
{"material": "amorphous SiO₂/largely crystalline HfO₂ with an oxide layer of 50% Ac and 50% Hg", "family": "dipole layers between amorphous silica and largely crystalline hafnia", "design": {"dopant": "Hg", "codopant": "Ac", "share": 50}, "added_cations_1e14_per_cm2": {"Ac": 3.63, "Hg": 3.63}, "method": "Learned potentials made this structure. NEP89 quenched the two films, and PET-MAD relaxed them, and then, with every mass set to 25 u, melted the middle of the stack at 5000 K, held it at 3200 K for 4.5 ps, cooled it to 1400 K in 9 ps and then to 100 K, and relaxed it. r²SCAN at 500 eV (PAW, Γ point, dipole correction) then relaxed it for up to 12 steps, towards 0.12 eV/Å. Atoms tagged 0 stayed where the potentials put them, and those tagged 2 moved as one body. The undoped stacks' and crystalline oxides' values were calculated beforehand in the DFT code, with the same PAW files. A threshold shift is the vacuum step of a blank, which is the same stack with a layer of HfO₂, less this stack's.", "check_against_measurements": "This method missed its check: for six elements, differences between mean shifts were 0.32 V off, where 0.25 was allowed and predicting no change gives 0.44. That supports a large change's direction, and not its size. The other quantities are unchecked. No measured shift was compared for Ac. No measured shift was compared for Hg.", "limits": "There is no silicon channel, gate metal or fixed charge, and the layer was put at the interface by hand. The potentials have no explicit long-range electrostatics. PET-MAD's energies favour large dipoles more than r²SCAN's do, so it probably exaggerates differences between layers. The slab's free faces can set its gap. The melt's height is fixed by an assumed volume for each oxide, which the added thickness mostly repeats.", "note": "This is one small glass. Its step scatters from glass to glass by 0.6 to 1.2 V, depending on the layer, so only the mean of many is a prediction. A state's shares are as the DFT code divides it among the atoms, and another division would give other shares.", "zero_of_the_shifts": "The blank only adds HfO₂ to HfO₂, which should shift nothing, yet its vacuum step lies 0.26 ± 0.05 V from that of the stack with no layer, for an unknown cause. So the zero of these shifts is unsure by about that much, and those from the blank were mostly more negative than the measured ones.", "r2SCAN": {"vacuum_step_hafnia_less_silica_eV": 0.112, "slab_gap_eV": 2.243, "highest_filled_state_shares": {"O": 0.92, "Si": 0.0, "Hf": 0.03, "Ac": 0.04, "Hg": 0.0}, "lowest_empty_state_shares": {"O": 0.54, "Si": 0.03, "Hf": 0.01, "Ac": 0.02, "Hg": 0.4}, "threshold_shift_V": -1.671, "largest_force_left_eV_per_angstrom": 1.062, "dopants": {"Ac": {"effective_coordination_number": 5.58, "oxygen_bond_angstrom": 2.509, "share_of_its_oxygens_on_Si": 0.24, "share_of_its_oxygens_on_Hf": 0.71}, "Hg": {"effective_coordination_number": 2.01, "oxygen_bond_angstrom": 1.99, "share_of_its_oxygens_on_Si": 0.43, "share_of_its_oxygens_on_Hf": 0.29}}, "Si_O_Si_bridges": 43, "oxygens_on_one_Si": 10, "O_O_bonds": 0}, "structure_from_the_learned_potentials": {"cell_angstrom": [10.5, 10.5, 30.0], "elements": "O O Si O O O O Si Si O O Si O O O Si O O Si Si Si O O Si O O O Si O O Si Si O O O O O Si Si O O O Si Si O O Si O O Si O O O O O O O O O Si O Si Si O O O O Si Si O O Si O Hf O Hf O Hf Hf O O Hf Hf O O O O Hf O O O O O O O Hf O Hf O Hf O Hf O O Hf O O Hf O O O Hf O Hf O O O O O Hf O O O Hf O O O O Hf Hf O Hf Hf Hf O O O Hf O O O O O Hf Ac O Ac Hg O Hg O O O O O O Hg Ac Ac O Hg O", "tags": "011101000101001110010010000011001100010010101110111010100001101011110111112211121121222211222112111112122111222222221111121112121221121222211222111111111111111111", "positions_angstrom": [[2.293, 9.936, 7.446], [7.809, 0.768, 10.161], [8.908, 9.687, 12.467], [4.387, 10.056, 18.559], [10.026, 10.475, 7.652], [6.3, 6.571, 15.557], [7.614, 9.796, 6.343], [3.198, 8.731, 6.852], [0.568, 2.601, 8.92], [6.503, 8.04, 10.569], [9.346, 1.275, 5.555], [6.047, 9.158, 11.703], [1.461, 1.271, 8.927], [9.196, 4.045, 5.686], [0.149, 0.858, 15.129], [6.316, 6.481, 10.074], [1.037, 7.905, 12.094], [6.15, 9.936, 8.498], [1.002, 10.329, 8.346], [8.334, 4.792, 11.977], [3.392, 6.002, 7.728], [3.493, 7.612, 8.005], [0.019, 3.635, 13.969], [0.441, 7.893, 6.052], [5.853, 1.203, 6.537], [0.282, 7.858, 7.693], [1.754, 5.787, 7.795], [6.083, 5.442, 6.994], [0.206, 6.696, 10.017], [5.43, 10.475, 10.895], [0.398, 6.431, 8.504], [9.341, 2.633, 6.475], [7.404, 5.532, 10.864], [1.476, 3.764, 9.557], [2.081, 8.043, 5.78], [0.166, 2.857, 7.378], [4.703, 9.292, 6.37], [2.947, 4.295, 10.024], [6.062, 10.117, 6.882], [10.09, 9.16, 5.471], [9.502, 9.463, 13.93], [6.029, 2.026, 8.998], [3.622, 6.618, 11.58], [9.2, 10.286, 6.246], [1.141, 9.406, 9.759], [2.536, 5.535, 11.001], [9.566, 10.13, 15.428], [9.614, 5.577, 7.908], [9.484, 0.729, 12.019], [9.288, 4.405, 14.658], [9.91, 2.359, 9.987], [6.267, 6.156, 8.437], [9.168, 8.389, 11.522], [4.55, 5.86, 6.527], [10.062, 9.045, 16.493], [10.116, 6.56, 5.54], [7.469, 5.895, 6.221], [5.995, 3.833, 6.998], [8.076, 2.392, 7.455], [6.285, 0.557, 9.646], [7.32, 9.844, 12.475], [9.087, 5.544, 6.332], [8.77, 1.777, 10.932], [3.85, 4.76, 8.698], [2.04, 10.376, 12.071], [4.927, 6.07, 10.765], [9.685, 5.734, 12.039], [1.889, 9.041, 11.201], [6.465, 2.39, 7.48], [8.244, 3.165, 11.579], [3.258, 8.122, 11.036], [10.249, 7.158, 11.483], [6.345, 4.714, 20.738], [8.258, 0.503, 20.346], [4.592, 0.575, 22.52], [8.084, 1.837, 24.099], [6.287, 4.156, 17.077], [1.099, 6.013, 20.214], [2.927, 3.38, 19.294], [6.33, 2.988, 24.528], [0.987, 9.629, 18.747], [7.798, 5.608, 16.648], [9.83, 4.423, 22.996], [9.828, 9.839, 20.968], [4.592, 5.825, 22.514], [9.837, 0.547, 24.473], [1.081, 0.58, 22.515], [4.586, 7.085, 24.096], [10.16, 1.671, 19.972], [2.746, 4.622, 20.871], [9.84, 8.238, 24.526], [8.088, 8.553, 22.713], [4.589, 8.552, 22.707], [6.347, 10.323, 20.698], [9.773, 7.167, 20.272], [4.585, 1.837, 24.099], [8.079, 0.171, 15.883], [4.668, 6.289, 20.212], [8.419, 9.781, 18.811], [6.283, 3.63, 19.02], [9.359, 5.855, 15.418], [1.082, 1.838, 24.098], [4.405, 4.74, 18.811], [1.081, 3.304, 22.706], [1.083, 7.088, 24.093], [2.864, 9.777, 20.928], [6.459, 7.314, 20.471], [9.643, 3.453, 19.325], [6.341, 0.547, 24.47], [4.584, 3.299, 22.704], [2.834, 5.795, 24.458], [9.837, 9.675, 22.999], [8.08, 5.831, 22.515], [2.833, 4.418, 22.994], [8.082, 3.304, 22.708], [1.076, 5.828, 22.513], [0.981, 4.215, 18.993], [2.801, 7.077, 20.126], [4.676, 9.217, 15.719], [9.901, 8.332, 18.393], [7.778, 2.286, 19.389], [2.834, 8.235, 24.524], [2.529, 1.635, 20.093], [4.414, 0.466, 20.277], [5.682, 3.131, 14.362], [6.335, 5.795, 24.472], [3.011, 2.071, 14.309], [6.334, 8.237, 24.529], [4.815, 7.494, 14.59], [6.34, 9.67, 23.002], [8.092, 0.58, 22.517], [1.103, 0.212, 20.393], [8.034, 6.191, 20.437], [6.333, 4.422, 22.998], [4.871, 2.288, 19.45], [9.832, 2.989, 24.526], [2.834, 0.546, 24.466], [8.086, 7.085, 24.1], [2.833, 2.987, 24.524], [4.908, 7.246, 18.447], [0.848, 6.88, 18.344], [1.086, 8.555, 22.702], [9.831, 5.796, 24.468], [2.837, 9.671, 22.999], [6.402, 8.978, 17.789], [3.89, 6.33, 13.154], [4.225, 4.449, 15.971], [1.253, 2.0, 16.358], [3.473, 6.702, 15.829], [4.827, 3.128, 12.531], [8.169, 4.837, 18.742], [2.714, 3.033, 17.257], [9.711, 4.595, 20.885], [3.52, 3.08, 10.965], [5.177, 8.622, 12.919], [8.604, 3.615, 15.938], [3.922, 0.405, 14.935], [1.277, 1.996, 12.693], [2.836, 8.169, 17.767], [8.022, 4.647, 13.555], [7.146, 1.85, 15.116], [8.184, 7.223, 17.828]]}, "structure_after_r2SCAN": {"cell_angstrom": [10.5, 10.5, 30.0], "elements": "O O Si O O O O Si Si O O Si O O O Si O O Si Si Si O O Si O O O Si O O Si Si O O O O O Si Si O O O Si Si O O Si O O Si O O O O O O O O O Si O Si Si O O O O Si Si O O Si O Hf O Hf O Hf Hf O O Hf Hf O O O O Hf O O O O O O O Hf O Hf O Hf O Hf O O Hf O O Hf O O O Hf O Hf O O O O O Hf O O O Hf O O O O Hf Hf O Hf Hf Hf O O O Hf O O O O O Hf Ac O Ac Hg O Hg O O O O O O Hg Ac Ac O Hg O", "tags": "011101000101001110010010000011001100010010101110111010100001101011110111112211121121222211222112111112122111222222221111121112121221121222211222111111111111111111", "positions_angstrom": [[2.293, 9.936, 7.446], [7.797, 0.783, 10.118], [8.85, 9.657, 12.332], [3.777, 10.584, 18.105], [10.026, 10.475, 7.652], [6.047, 7.076, 15.381], [7.614, 9.796, 6.343], [3.198, 8.731, 6.852], [0.568, 2.601, 8.92], [6.477, 8.035, 10.512], [9.346, 1.275, 5.555], [5.98, 9.173, 11.605], [1.461, 1.271, 8.927], [9.196, 4.045, 5.686], [0.165, 0.871, 14.8], [6.291, 6.46, 10.093], [0.951, 7.944, 12.102], [6.15, 9.936, 8.498], [1.002, 10.329, 8.346], [8.295, 4.781, 12.093], [3.392, 6.002, 7.728], [3.493, 7.612, 8.005], [0.109, 3.886, 14.215], [0.441, 7.893, 6.052], [5.853, 1.203, 6.537], [0.282, 7.858, 7.693], [1.754, 5.787, 7.795], [6.083, 5.442, 6.994], [0.226, 6.636, 10.028], [5.384, 10.516, 10.837], [0.398, 6.431, 8.504], [9.341, 2.633, 6.475], [7.3, 5.492, 10.985], [1.433, 3.796, 9.516], [2.081, 8.043, 5.78], [0.166, 2.857, 7.378], [4.703, 9.292, 6.37], [2.92, 4.269, 9.983], [6.062, 10.117, 6.882], [10.09, 9.16, 5.471], [9.467, 9.373, 13.763], [6.029, 2.026, 8.998], [3.561, 6.615, 11.542], [9.2, 10.286, 6.246], [1.083, 9.405, 9.734], [2.518, 5.46, 11.011], [9.466, 10.273, 15.144], [9.614, 5.577, 7.908], [9.431, 0.717, 11.953], [9.349, 4.62, 14.893], [9.885, 2.378, 9.961], [6.267, 6.156, 8.437], [9.124, 8.403, 11.329], [4.55, 5.86, 6.527], [9.761, 9.286, 16.336], [10.116, 6.56, 5.54], [7.469, 5.895, 6.221], [5.995, 3.833, 6.998], [8.076, 2.392, 7.455], [6.273, 0.569, 9.628], [7.261, 9.808, 12.388], [9.087, 5.544, 6.332], [8.74, 1.794, 10.904], [3.85, 4.76, 8.698], [1.994, 10.404, 12.024], [4.858, 6.102, 10.696], [9.596, 5.789, 12.062], [1.822, 9.055, 11.191], [6.465, 2.39, 7.48], [8.257, 3.164, 11.621], [3.123, 8.074, 10.939], [10.197, 7.172, 11.456], [5.837, 5.157, 20.32], [7.768, 1.065, 19.874], [4.079, 1.038, 22.05], [7.571, 2.3, 23.629], [6.021, 4.584, 16.594], [0.55, 6.427, 19.821], [2.483, 3.875, 18.846], [5.817, 3.451, 24.058], [0.53, 10.2, 18.35], [7.485, 6.14, 16.452], [9.317, 4.885, 22.527], [9.333, 10.3, 20.441], [4.079, 6.287, 22.045], [9.324, 1.009, 24.004], [0.568, 1.043, 22.046], [4.073, 7.547, 23.627], [9.672, 2.168, 19.403], [2.339, 5.104, 20.42], [9.327, 8.7, 24.056], [7.575, 9.016, 22.243], [4.076, 9.014, 22.238], [5.846, 10.8, 20.161], [9.264, 7.666, 20.058], [4.072, 2.3, 23.63], [8.034, 0.519, 15.35], [4.077, 6.696, 19.824], [7.925, 10.41, 18.31], [5.807, 4.119, 18.58], [9.122, 6.182, 15.31], [0.569, 2.3, 23.628], [3.971, 5.197, 18.301], [0.568, 3.767, 22.237], [0.57, 7.55, 23.623], [2.346, 10.281, 20.477], [5.907, 7.758, 20.008], [9.183, 3.912, 18.625], [5.828, 1.009, 24.001], [4.071, 3.761, 22.235], [2.321, 6.258, 23.989], [9.324, 10.137, 22.53], [7.567, 6.293, 22.046], [2.32, 4.88, 22.524], [7.569, 3.766, 22.239], [0.563, 6.291, 22.043], [0.562, 4.685, 18.54], [2.257, 7.522, 19.762], [4.406, 9.604, 15.477], [9.409, 8.938, 18.352], [7.286, 2.796, 18.951], [2.321, 8.698, 24.055], [2.068, 2.178, 19.73], [3.887, 0.973, 19.822], [5.669, 3.384, 14.054], [5.822, 6.258, 24.002], [2.967, 2.525, 14.117], [5.821, 8.699, 24.06], [4.509, 7.85, 14.48], [5.827, 10.133, 22.532], [7.579, 1.042, 22.048], [0.622, 0.796, 19.966], [7.535, 6.658, 19.993], [5.82, 4.884, 22.529], [4.407, 2.773, 19.024], [9.319, 3.451, 24.056], [2.321, 1.008, 23.997], [7.573, 7.547, 23.631], [2.32, 3.449, 24.054], [4.266, 7.706, 18.044], [0.241, 7.38, 18.07], [0.574, 9.017, 22.233], [9.318, 6.259, 23.999], [2.324, 10.133, 22.53], [5.849, 9.352, 17.708], [3.841, 6.356, 13.102], [3.853, 4.754, 15.49], [0.979, 2.224, 16.077], [3.057, 7.057, 15.511], [4.786, 3.182, 12.3], [7.643, 5.321, 18.389], [2.339, 3.431, 16.854], [9.235, 5.041, 20.352], [3.519, 2.987, 10.763], [4.983, 8.704, 12.708], [8.904, 3.932, 16.351], [3.762, 0.827, 14.772], [1.176, 2.045, 12.687], [2.205, 8.604, 17.358], [8.101, 4.545, 13.687], [7.07, 2.075, 14.638], [7.751, 7.695, 17.717]]}, "run_times": ["melt and quench of 2 cells with the learned potential PET-MAD, 64 runs (162 atoms): 2,187 to 12,971 s each on 4 vCPUs (AMD EPYC, Intel Xeon).", "r²SCAN relaxation, 117 runs (162 atoms): 395 to 4,771 s each on 16 vCPUs (AMD EPYC, Intel Xeon).", "HSE06 single point (162 atoms): 1,364 s on 16 vCPUs (AMD EPYC)."]}